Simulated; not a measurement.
{"formula": "MgNiSiO4", "space_group": "Pnma", "property": "band gap and magnetic moments under pressure", "method": {"name": "r²SCAN+U (U = 2.4 eV on Ni), from cells of slightly less and more volume with the shape and atoms relaxed, at 0 K", "program": "dft", "known_error": "In our tests of r²SCAN on nine mostly stiff crystals without moments, the gap's dE/d ln V was on average 1.0 eV from the measured one and its dE/dP 7 meV per GPa, though a soft crystal's error per GPa can be many times that, and those tests say nothing of a magnet's slopes."}, "notes": ["The remaining notes are on the crystal's structure and ground state.", "In our tests on oxides of divalent Mn or Ni, the gap in r²SCAN with a U was mostly too narrow, by up to 1.8 eV.", "r²SCAN+U can choose the wrong magnetic order, or give one to a crystal that really has none."], "values": {"gap_slope_with_pressure_meV_per_GPa": 10.1, "gap_slope_with_log_volume_eV": -1.43, "least_direct_gap_slope_with_log_volume_eV": -1.43, "log_moment_slope_with_log_volume": 0.0, "hydrostatic_bulk_modulus_GPa": 141}, "structure": {"cell": {"a": 10.207, "b": 5.944, "c": 4.739}, "sites": [["Mg", "4c", 0.2246, 0.25, 0.4883], ["Ni", "4a", 0, 0, 0], ["Si", "4c", 0.407, 0.25, 0.9243], ["O", "4c", 0.0551, 0.25, 0.7188], ["O", "4c", 0.4065, 0.25, 0.266], ["O", "8d", 0.1627, 0.5319, 0.2754]], "relaxed_in": "r²SCAN+U (U = 2.4 eV on Ni)", "starting_structure": "a calculated one from the Open Quantum Materials Database"}, "ground_state": {"method": "r²SCAN+U", "program": "dft", "energy_above_hull_meV_per_atom": 0, "band_gap_eV": 4.04, "magnetic_order": "antiferromagnetic"}, "notes_on_the_results": {"notes": ["With 2% less and more volume (steps of 0.02 in ln V), and the shape and atoms relaxed, in the same magnetic order, the pressure changes by +2.94 and −2.69 GPa, which is a bulk modulus of 141 GPa. Each 1% of volume changes a by 0.44%, b by 0.35% and c by 0.21%.", "The r²SCAN+U gap changes by +28 meV when squeezed and by −29 meV when stretched, so dE/d ln V is −1.43 eV and dE/dP is 10.1 meV per GPa.", "The gap stays direct, so the least direct gap has nearly the same slope.", "The integral of the spin density's size, which is 0.29 μB per atom, changes by 0.00% when squeezed and by 0.00% when stretched, so d ln m/d ln V is 0.00."]}, "run_times": {"this_property": ["r²SCAN+U relaxation in a fixed cell, 6 runs (56 atoms, 72 k-points, spin-polarised): from 73 s (2 steps) to 2.0 min (5 steps) on 16 vCPUs (AMD EPYC), summing to 9.5 min.", "r²SCAN+U single point with band energies, 3 runs (56 atoms, 72 k-points, bands at 68 k-points, spin-polarised): 2.3 to 2.6 min each on 16 vCPUs (AMD EPYC), summing to 7.4 min.", "Together these used 4.5 vCPU-hours."]}}